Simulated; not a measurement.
{"formula": "Sr4Se3S", "space_group": "R-3m", "property": "point defect", "of": {"defect": "Cr on Sr's site", "site_is_one_of": [["Sr", "6c", 0, 0, 0.127], ["Sr", "6c", 0, 0, 0.3757]]}, "method": {"name": "HSE06 supercell at one k-point, with the atoms held where r²SCAN+rVV10 left them after a search in PBEsol, and corrected for its size", "program": "VASP 6.6.1, with our DFT code for the band gap and the permittivities, and pydefect 0.10.1 for the correction", "known_error": "Twelve levels of V to Ni in five semiconductors, none an oxide or halide, lay 0.2 eV too near the valence band on average and up to 0.75."}, "notes": ["Charges from +4 to −2 were calculated, in a supercell of 56 atoms whose images lie 11.6 Å apart. There, at one mean-value k-point, away from Γ, VASP relaxed 44 defect structures with PBEsol, and then, with r²SCAN+rVV10, the best at each charge that the defect held. A relaxation stops, often at its first step in the second functional, once it is predicted to gain under 4 meV more in the first or 8 meV in the second, and that gain is counted. One that runs out of steps may have up to 50 meV left. The size correction (after Kumagai and Oba) uses a static permittivity of 10.2.", "VASP then ran HSE06 on five of the defect's structures and on the perfect cell, with the atoms held. Those are the states that were stable in r²SCAN or might become so, with any other spin that lay lowest in PBEsol but that neither of the two could hold, and the hybrid hasn't tested any other charge. The valence-band top is the perfect cell's highest level, moved by r²SCAN's step from its k-point to the true top, and the gap of 3.1 eV is HSE06's by our DFT code.", "Only the nearest neighbours are listed, so longer bonds may be left out.", "The remaining notes are on the crystal's structure and ground state.", "The gap in r²SCAN+rVV10 is typically 20 to 30% too narrow, by our tests."], "caution": "Some of these results are doubtful; see the notes after them.", "structure": {"cell": {"a": 4.373, "c": 42.869}, "sites": [["Sr", "6c", 0, 0, 0.127], ["Sr", "6c", 0, 0, 0.3757], ["Se", "3a", 0, 0, 0], ["Se", "6c", 0, 0, 0.2486], ["S", "3b", 0, 0, 0.5]], "relaxed_in": "r²SCAN+rVV10", "starting_structure": "a calculated one from the Materials Project"}, "values": {"host_band_gap_eV": 3.09, "stable_charges": [1, 0, -1], "transition_levels": [{"charges": "+1/0", "above_valence_band_eV": 1.03, "below_conduction_band_eV": 2.07}, {"charges": "0/-1", "above_valence_band_eV": 2.4, "below_conduction_band_eV": 0.69}]}, "ground_state": {"method": "r²SCAN+rVV10", "program": "our DFT code", "energy_above_hull_meV_per_atom": 4, "magnetic_order": "none"}, "notes_on_the_results": {"notes": ["As the Fermi level rises through the gap, the defect's charge goes from +1 to 0, then −1. (+1/0) lies 1.03 eV above the valence-band top and 2.07 eV below the conduction-band bottom. (0/−1) lies 2.40 eV above the valence-band top and 0.69 eV below the conduction-band bottom.", "Counting from the valence-band top, the study from r²SCAN+rVV10's energies, in the same gap, has (+1/0) at 1.35 eV; (0/−1) at 2.31 eV.", "At a charge of +1, with three unpaired electrons and 91% of the atoms' spin on one Cr, it has 3 S at 2.59 Å and 3 Se at 2.78 Å, where Sr had 3 S at 3.04 Å and 3 Se at 3.11 Å. At a charge of 0, with four unpaired electrons and 97% of the atoms' spin on one Cr, it has 3 S at 2.62 to 3.23 Å and 3 Se at 2.79 to 3.06 Å, where Sr had 3 S at 3.04 Å and 3 Se at 3.11 Å. At a charge of −1, with five unpaired electrons and 97% of the atoms' spin on one Cr, it has 2 S at 2.54 Å and 1 Se at 2.68 Å, where Sr had 3 S at 3.04 Å and 3 Se at 3.11 Å (of which 2 Se are now 3.80 Å away and 1 S is now 3.81 Å away), and lies 1.0 Å off the site.", "In HSE06 some of the charge is in a band at a charge of +4 and −2, so those are left out.", "At a charge of 0 at least one starting structure didn't settle, or rearranged the whole cell, and is left out. It didn't settle on every site, so a lower one may have been missed. Where Cr has a partly filled d or f shell, its levels are less sure, since its structures and spins come from semilocal functionals, and a hybrid too can misplace such a shell.", "HSE06 often makes so wide a gap too narrow, by a few tenths of an eV or, in the widest, by over 2 eV, so levels may lie further from one edge or both than is given, and one just inside the true gap may be missed."]}, "run_times": {"this_property": ["Our DFT code, r²SCAN single point, 2 runs (8 atoms): 5 s (49 k-points) and 12 s (196 k-points) on 4 vCPUs (AMD EPYC).", "Our DFT code, r²SCAN single point with band energies, 2 runs (8 atoms, 49 k-points): 9 s (bands at 9 k-points) and 11 s (bands at 41 k-points) on 4 vCPUs (AMD EPYC).", "Our DFT code, HSE06 single point with band energies (8 atoms, 49 k-points, bands at 1 k-point): 26 s on 16 vCPUs (AMD EPYC).", "Our DFT code, r²SCAN single point with band energies (8 atoms, 100 k-points, bands at 4 k-points): 16 s on 4 vCPUs (Intel Xeon).", "Our DFT code, r²SCAN DFPT Γ-point phonons, permittivity and Born charges with their ground state (8 atoms, 49 k-points, further k-points of its own for the field's response): 14 s on 16 vCPUs (AMD EPYC).", "pydefect, finite-size charge corrections, 46 runs: 1 to 4 s each on 4 vCPUs, summing to 1.7 min.", "Its runs, timed or not, include those on the perfect crystal, and the semilocal search for the defect's structures."]}}